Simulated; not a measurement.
{"formula": "SrLaAlS4", "space_group": "P2_1/m", "property": "Bader charges", "method": {"name": "r²SCAN, with Bader's analysis of the density", "program": "our DFT code", "known_error": "In our tests on over 100 crystals, our DFT code's and VASP's mean charges of an element differed by 0.01 e in the median, and by about 0.3 e at most, in perchlorates, where our DFT code's match a calculation with all the electrons."}, "notes": ["A Bader charge is not an oxidation state: in a salt it's usually smaller, and in an alloy it also counts how the atoms share the space.", "Our own script averages the atoms' charges, and gives any maximum of the density on a bond between two like atoms of a non-metal or metalloid to those atoms.", "The remaining notes are on the crystal's structure and ground state.", "The gap in r²SCAN is typically 20 to 30% too narrow, by our tests."], "values": {"mean_charges_e": {"Sr": 1.6, "La": 1.95, "Al": 2.35, "S": -1.47}, "mean_basin_volumes_Å3": {"Sr": 19.5, "La": 21.1, "Al": 4.8, "S": 32.0}}, "structure": {"cell": {"a": 6.668, "b": 6.667, "c": 8.18, "beta": 107.58}, "sites": [["Sr", "2e", 0.2366, 0.25, 0.434], ["La", "2e", 0.2776, 0.25, 0.9466], ["Al", "2e", 0.7327, 0.25, 0.8066], ["S", "2e", 0.9214, 0.25, 0.0832], ["S", "2e", 0.9314, 0.25, 0.6327], ["S", "4f", 0.4969, 0.0035, 0.246]], "relaxed_in": "r²SCAN", "starting_structure": "a calculated one from the Alexandria database"}, "ground_state": {"method": "r²SCAN", "program": "our DFT code", "energy_above_hull_meV_per_atom": 28, "magnetic_order": "none"}, "run_times": {"this_property": ["Our DFT code, r²SCAN single point with Bader charges (14 atoms, 120 k-points): 17 s on 16 vCPUs (AMD EPYC)."]}}